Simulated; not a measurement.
{"formula": "PrB3O6", "space_group": "C2/c", "property": "dielectric response", "method": {"name": "r²SCAN perturbation theory, at 0 K", "program": "our DFT code", "known_error": "In our tests against measurements, in r²SCAN, electronic permittivities of main-group and closed-shell compounds were typically 4% too high (65 crystals), and static ones under 20 were 4% off (85, mostly measured at room temperature); in oxides with 4f in the core, three electronic ones were within 7% and four static ones under 30 were 1 to 22% off."}, "notes": ["The indices and the reflectance, at normal incidence, hold well below the gap and above the vibrations, and the polarisability is by Clausius and Mossotti's relation. A single permittivity is a mean over directions, and the single index and the reflectance follow from the mean electronic permittivity. The principal indices are listed lowest first, and the birefringence is their spread.", "Tensors have x along a and y in the plane of a and b, and a Born tensor is that of the atom at its site's listed position, with a row for each direction of the field. An element's sites are numbered in the structure's order.", "The listed frequencies are harmonic, at Γ and transverse, with each degenerate set given once. Stability away from Γ wasn't calculated.", "The remaining notes are on the crystal's structure and ground state.", "Pr is calculated as trivalent, with its 4f electrons held in the core, so their moment and levels are left out. Its PAW file is pslibrary's, regenerated with an added f projector that was set by agreement with VASP.", "Pr's filled 4f level can really lie above the anions' bands, and narrow the gap greatly.", "The gap in r²SCAN is usually too narrow, unless a real 4f level lies inside it."], "values": {"static_permittivity": 8.18, "electronic_permittivity": 3.14, "ionic_permittivity": 5.03, "refractive_index": 1.77, "principal_refractive_indices": [1.714, 1.796, 1.807], "birefringence": 0.093, "reflectance_below_the_gap": 0.078, "electronic_polarisability_Å3_per_formula_unit": 10.3, "static_permittivity_tensor": [[8.08, 0, 0.39], [0, 8.38, 0], [0.39, 0, 8.06]], "electronic_permittivity_tensor": [[3.07, 0, 0.14], [0, 3.27, 0], [0.14, 0, 3.1]], "born_charges_e": [{"site": "Pr", "mean": 4.03, "tensor": [[4.0, 0, 0.16], [0, 4.0, 0], [0.17, 0, 4.09]]}, {"site": "B1", "mean": 2.64, "tensor": [[2.57, 0, 0.17], [0, 2.58, 0], [0.13, 0, 2.77]]}, {"site": "B2", "mean": 2.32, "tensor": [[1.96, 0.49, 0.83], [0.49, 3.08, -0.36], [0.83, -0.3, 1.91]]}, {"site": "O1", "mean": -1.86, "tensor": [[-1.72, -0.66, -0.23], [-0.75, -1.96, -0.6], [-0.24, -0.61, -1.88]]}, {"site": "O2", "mean": -1.89, "tensor": [[-1.97, 0.43, -0.37], [0.43, -1.78, 0.34], [-0.32, 0.3, -1.91]]}, {"site": "O3", "mean": -1.91, "tensor": [[-1.55, 0.02, -0.39], [0.05, -2.62, -0.55], [-0.42, -0.58, -1.55]]}], "infrared_active_frequencies_cm-1": [150, 172, 188, 203, 215, 244, 305, 308, 343, 377, 497, 523, 582, 613, 615, 673, 753, 771, 808, 873, 951, 1039, 1094, 1159, 1288, 1398, 1415], "permittivity_that_each_adds": [0.44, 0.14, 1.25, 0.97, 0.06, 0.47, 0.06, 0.04, 0.03, 0.01, 0.01, 0.17, 0.02, 0.0, 0.1, 0.06, 0.01, 0.03, 0.09, 0.25, 0.17, 0.15, 0.04, 0.21, 0.0, 0.02, 0.2], "other_optical_frequencies_cm-1": [109, 115, 138, 156, 169, 178, 208, 215, 254, 262, 360, 366, 453, 523, 527, 543, 552, 631, 667, 755, 766, 810, 915, 917, 1081, 1094, 1179, 1200, 1428, 1436], "highest_polar_longitudinal_frequency_cm-1": 1566}, "structure": {"cell": {"a": 9.852, "b": 8.141, "c": 6.421, "beta": 126.71}, "sites": [["Pr", "4e", 0, 0.1981, 0.25], ["B", "4e", 0, 0.7787, 0.25], ["B", "8f", 0.2257, 0.4319, 0.0826], ["O", "8f", 0.1025, 0.3122, 0.9915], ["O", "8f", 0.1058, 0.1128, 0.7135], ["O", "8f", 0.2009, 0.414, 0.4998]], "relaxed_in": "r²SCAN", "starting_structure": "a measured one from the Crystallography Open Database"}, "ground_state": {"method": "r²SCAN", "program": "our DFT code", "energy_above_hull_meV_per_atom": 0, "magnetic_order_without_4f_moments": "none"}, "notes_on_the_results": {"notes": ["Of the 5.03 that the ions add to the mean permittivity, 1.25 comes from the vibration at 188 cm⁻¹ (kinetic energy 46% O, 44% Pr and 11% B), 0.97 from that at 203 cm⁻¹ (51% O and 40% Pr) and 0.47 from that at 244 cm⁻¹ (78% O and 16% Pr). The lowest vibration that adds 0.1 or more is at 150 cm⁻¹ (61% O, 29% Pr and 11% B), and adds 0.44. The polar vibrations' mean frequency, weighted by what each adds and taken over inverse squares, is 229 cm⁻¹.", "The lowest optical vibration's kinetic energy is 78% Pr and 19% O, and the highest one's 72% B and 28% O.", "The structure's symmetry forbids piezoelectricity."]}, "run_times": {"this_property": ["Our DFT code, r²SCAN DFPT Γ-point phonons, permittivity and Born charges with their ground state (20 atoms, 48 k-points): 7.2 min on 16 vCPUs (Intel Xeon)."]}}